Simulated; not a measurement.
{"formula": "Sc7Mg2", "space_group": "P-31m", "property": "electric field gradients and quadrupole couplings", "method": {"name": "r²SCAN", "program": "dft", "known_error": "In our tests on 74 crystals, none a known magnet or with a U, 83 quadrupole couplings lay typically 10% from the measured ones, but small ones can be far off, and in four salts with nearly degenerate d orbitals Fe's Mössbauer splittings were mostly 1.6 to 3 times too large."}, "notes": ["The gradients are for atoms at rest. Vzz is the tensor's principal value of largest size. A coupling is the size of eQVzz/h, for the isotope's tabulated quadrupole moment Q (Stone, IAEA, INDC(NDS)-0833, 2021). A site's number counts its element's sites in the structure's order.", "The gradients are those of the magnetic state, whose order, uneven filling of the orbitals or slight distortion can give a site a gradient or an asymmetry that the structure's symmetry forbids. Where it makes a site's atoms differ, the largest is given. An NQR line leaves out the hyperfine field of that order, which would split it.", "The remaining notes are on the crystal's structure and ground state.", "r²SCAN can give a metal moments that are too large, or that the real one lacks, and can choose the wrong order."], "caution": "Some of these results are doubtful; see the notes after them.", "values": {"sites": {"Sc1": {"Vzz_1e21_V_per_m2": -2.91, "asymmetry": 0.0, "Vzz_axis": "along c", "isotope": "45Sc", "quadrupole_coupling_size_MHz": 15.5, "highest_NQR_line_MHz": 3.32}, "Sc2": {"Vzz_1e21_V_per_m2": -0.66, "asymmetry": 0.78, "Vzz_axis": "at 82° to its shortest bond (to Sc)", "isotope": "45Sc", "quadrupole_coupling_size_MHz": 3.5, "highest_NQR_line_MHz": 0.701}, "Mg": {"Vzz_1e21_V_per_m2": -0.9, "asymmetry": 0.0, "isotope": "25Mg", "quadrupole_coupling_size_MHz": 4.31, "highest_NQR_line_MHz": 1.29}}}, "structure": {"cell": {"a": 5.653, "c": 8.027}, "sites": [["Sc", "1a", 0, 0, 0], ["Sc", "6k", 0.3313, 0, 0.338], ["Mg", "2c", "1/3", "2/3", 0]], "relaxed_in": "r²SCAN", "starting_structure": "a calculated one from the Alexandria database"}, "ground_state": {"method": "r²SCAN", "program": "dft", "energy_above_hull_meV_per_atom": 66, "magnetic_order": "ferrimagnetic"}, "notes_on_the_results": {"notes": ["At Mg, a coarser mesh of k-points may change the gradient by up to a quarter, or by 0.04 × 10²¹ V/m² where it is small."]}, "run_times": {"this_property": ["r²SCAN single point with electric field gradients, 2 runs (9 atoms, spin-polarised): 31 s (968 k-points) and 61 s (2,250 k-points) on 16 vCPUs (AMD EPYC)."]}}